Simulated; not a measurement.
{"property": "binding energies and charge levels of a defect pair", "host": "wurtzite GaN", "formula": "GaN", "space_group": "P6_3mc", "defect": "C on a site of Ga next to O on a site of N", "symbol": "C_Ga–O_N", "method": "The defects' values and the gaps are calculated by DFT, and not measured. The main ones are the hybrid HSE06's, with r²SCAN's beside them where those were obtained. The program is the DFT code, a plane-wave PAW code, at 420 eV, with one mean-value k-point in each supercell. In every functional the cell is held at r²SCAN's lattice, and the host's sites and the distances between them are r²SCAN's. At each charge r²SCAN relaxed many starts in the small cell (sites, bonds made or broken, spins and random moves), and the best of those in the main cell. HSE06 then relaxed the best few at the charges that might be stable, with further starts where a carrier might settle on one atom. Charged cells have Kumagai and Oba's correction (Phys. Rev. B 89, 195205), by our own code, with the static permittivity. Band edges are the perfect crystal's in the same functional, a hybrid's from a coarse mesh plus r²SCAN's change to a fine one, and they aren't shifted to the measured gap. As a check of the size, r²SCAN's lowest structures were relaxed again in the large cell. There is no spin–orbit coupling, dispersion term or vibrational energy. Each run's spin is collinear and fixed. Open shells with no net spin were tried only on dangling bonds in a covalent crystal, or where some moments had turned over by themselves. Holes on separate anions were mostly tried only with parallel spins, so their net spin is undecided.", "known_error": "Against 60 measured levels of pairs, most of them in Si and none a deep one in an oxide, this method's HSE06 missed by 0.09 eV on average and by at most 0.42, so close levels or spins may be in the wrong order, and 14 of the 60 came out metastable or at or beyond a band's edge. Against 18 measured binding energies HSE06 missed by 0.21 eV on average and by at most 0.74, nearly always binding too strongly. Other functionals' values weren't checked against measurements. Levels in wide-gap oxides and nitrides are probably less sure, since they move with the share of exact exchange. The large cell moved about 95% of r²SCAN's levels and bindings by 0.09 eV or less, though it tends to move a layered host's further. Searching 61 defects again, with three times the random moves, found a lower state in HSE06 for 5 of them, by 0.2 to 0.5 eV, and at 7 of 183 stable charges.", "definitions": "The two parts are nearest neighbours of their kinds of site, and an interstitial lies beside its partner or on an atom beside it. A binding energy is the separate parts' energy less the pair's, so it's positive where they attract. At a fixed charge the parts share it in the cheapest way that their counted states allow, which may leave a hole (h⁺) or an electron (e⁻) to the crystal. At a given Fermi level each has its own stable charge, and electrons come and go at that level. A neutral defect is the lowest of its neutral state and its charged ones with their carriers given to the crystal, at the band's edge or self-trapped. Each charge has the lowest sites, shape and spin that were found for it, so a level may join states on unlike sites. Levels are thermodynamic. Stable charges, structures and unlabelled values are HSE06's. A level at or just beyond an edge is of a localised state, and may lie inside the real gap, above all where HSE06's is too narrow. Another functional's values are for the same charges, from its own valence band, and may lie outside its own gap. They're left out where no such state was obtained in it, or its lowest isn't counted. A state isn't counted if a carrier has over 30% of its weight spread on the far half of the atoms, so shallow, hydrogen-like levels are missing, and such a donor or acceptor shows as charged across the gap. Nor is one in which the host breaks down at an extreme charge, by joining its anions with more holes than the parts bring or by further atoms leaving their sites, though most that have a milder charge's shape do count, as do most pairs with v_O at +2. Such states weren't searched in full. A state's energy is its cell's less the perfect cell's, with its electrons exchanged at the valence band's top and no reservoir for its atoms. Its nearest atoms are in Å from its middle. An atom's moment is the spin in its share of the cell, which can be a neighbour's dangling bond's. A small v is a vacancy.", "notes_with_values_in_HSE06_unless_they_name_another_method": [], "band_gap_eV": {"HSE06": 3.2, "r2SCAN": 2.35}, "binding_energies": {"at_fixed_charge": [{"reaction": "C_Ga(+1) + O_N(+1) → C_Ga–O_N(+2)", "binding_eV": {"HSE06": 0.65, "r2SCAN": 0.66, "r2SCAN_in_the_large_cell": 0.66}}, {"reaction": "C_Ga(+1) + O_N(+1) + e⁻ → C_Ga–O_N(+1)", "binding_eV": {"HSE06": 1.32}}], "by_fermi_level_in_HSE06": [{"fermi_level": "the valence band's top", "reaction": "C_Ga(+2) + O_N(+1) + e⁻ → C_Ga–O_N(+2)", "binding_eV": {"HSE06": 0.49}}, {"fermi_level": "mid-gap", "reaction": "C_Ga(+1) + O_N(+1) → C_Ga–O_N(+2)", "binding_eV": {"HSE06": 0.65}}, {"fermi_level": "the conduction band's bottom", "reaction": "C_Ga(+1) + O_N(+1) + e⁻ → C_Ga–O_N(+1)", "binding_eV": {"HSE06": 1.32}}], "between_neutral_defects_in_HSE06": {"binding_eV": {"HSE06": 1.32}, "with_their_carriers_in_the_crystal": ["C_Ga–O_N(+1)", "C_Ga(+1)", "O_N(+1)"]}, "further_apart_in_r2SCAN": {"charge": 2, "about": "Some pairings beyond nearest neighbours, on the nearest pair's kinds of site, each relaxed once at its spin, with no search. A negative energy means that it's bound more strongly.", "pairings": [{"sites_apart_Å": 3.23, "energy_above_the_nearest_pair_eV": {"r2SCAN": 1.0}}, {"sites_apart_Å": 3.73, "energy_above_the_nearest_pair_eV": {"r2SCAN": 0.97}}, {"sites_apart_Å": 3.74, "energy_above_the_nearest_pair_eV": {"r2SCAN": 0.99}}, {"sites_apart_Å": 4.54, "energy_above_the_nearest_pair_eV": {"r2SCAN": 0.97}}, {"sites_apart_Å": 4.54, "energy_above_the_nearest_pair_eV": {"r2SCAN": 0.98}}]}}, "stable_charges_in_HSE06": [2, 1], "charge_transition_levels": [{"transition": "(+2/+1)", "above_valence_band_eV": {"HSE06": 2.52, "r2SCAN": 1.89, "r2SCAN_in_the_large_cell": 1.9}, "below_conduction_band_in_HSE06_eV": 0.68}], "parts_alone": {"C_Ga": {"stable_charges_in_HSE06": [2, 1], "charge_transition_levels": [{"transition": "(+2/+1)", "above_valence_band_eV": {"HSE06": 0.16, "r2SCAN": -0.27, "r2SCAN_in_the_large_cell": -0.27}, "below_conduction_band_in_HSE06_eV": 3.04}]}, "O_N": {"stable_charges_in_HSE06": [1], "charge_transition_levels": []}}, "states": [{"method": "HSE06", "charge": 2, "stable_for_fermi_levels_eV": [0.0, 2.52], "net_spin_μB": 0, "structure": "One O lies on a 4-fold site of N, with 3 Ga at 1.90 to 1.92 Å. One C lies 0.60 Å from a 4-fold site of Ga, with 3 N at 1.39 to 1.41 Å. Those two atoms are 2.81 Å apart.", "energy_eV": {"HSE06": 3349.782}, "of_which_Kumagai_Oba_correction_eV": 0.454, "nearest_atoms": ["O 1.15 -0.67 -0.46", "C -1.15 0.67 0.46", "N -0.85 0.50 1.81", "N -2.00 -0.25 -0.19", "N -0.78 1.87 -0.19", "Ga 2.59 0.37 0.24", "Ga 0.98 -2.43 0.25", "Ga 0.98 -0.57 -2.37"], "next_state_found": {"method": "HSE06", "higher_by_eV": {"HSE06": 0.09}, "net_spin_μB": 0, "structure": "One C lies 0.53 Å from a 4-fold site of Ga, with 3 N at 1.41 Å. One O lies on a 4-fold site of N, with 3 Ga at 1.91 Å. Those two atoms are 2.74 Å apart."}}, {"method": "HSE06", "charge": 1, "stable_for_fermi_levels_eV": [2.52, 3.2], "net_spin_μB": 1, "structure": "One C lies 0.49 Å from a 4-fold site of Ga, with 3 N at 1.47 to 1.48 Å. One O lies 0.34 Å from a 4-fold site of N, with 3 Ga at 1.90 to 1.91 Å. Those two atoms are 2.77 Å apart. Its largest moments, in μB, are 0.63 on C.", "energy_eV": {"HSE06": 3352.303}, "of_which_Kumagai_Oba_correction_eV": 0.07, "nearest_atoms": ["C 0.00 -1.31 0.46", "O 0.00 1.31 -0.46", "N 0.00 -1.01 1.90", "N -1.27 -1.72 -0.17", "N 1.27 -1.73 -0.17", "Ga -1.62 1.98 0.27", "Ga 1.62 1.99 0.27", "Ga 0.00 1.06 -2.35"], "next_state_found": {"method": "HSE06", "higher_by_eV": {"HSE06": 0.05}, "net_spin_μB": 1, "structure": "One C lies 0.42 Å from a 4-fold site of Ga, with 3 N at 1.48 Å. One O lies 0.34 Å from a 4-fold site of N, with 3 Ga at 1.90 Å. Those two atoms are 2.71 Å apart. Its largest moments, in μB, are 0.64 on C."}}, {"method": "HSE06", "charge": 0, "stable_for_fermi_levels_eV": null, "net_spin_μB": 0, "structure": "One C lies 0.78 Å from a 4-fold site of Ga, with 3 N at 1.29 to 1.46 Å. One O lies on a 4-fold site of N, with 3 Ga at 1.91 Å. Those two atoms are 2.95 Å apart. Of the host's other atoms, these have drawn apart: N–Ga from 1.95 to 2.76 Å.", "energy_eV": {"HSE06": 3355.626}, "of_which_Kumagai_Oba_correction_eV": 0}, {"method": "HSE06", "charge": -1, "stable_for_fermi_levels_eV": null, "net_spin_μB": 1, "structure": "One N lies between the sites, with 1 C at 1.22 Å and 2 Ga at 1.98 to 2.55 Å. One O lies 0.37 Å from a 4-fold site of N, with 3 Ga at 1.88 to 1.90 Å. One C lies on a 4-fold site of N, with 1 N at 1.22 Å and 2 Ga at 2.00 to 2.01 Å. A 4-fold site of Ga is empty, 1.44 Å from the N, 2.32 Å from the O and 1.95 Å from the C. Its largest moments, in μB, are 0.48 on N and 0.15 on C.", "energy_eV": {"HSE06": 3359.131}, "of_which_Kumagai_Oba_correction_eV": 0.259}, {"method": "HSE06", "charge": -2, "stable_for_fermi_levels_eV": null, "net_spin_μB": 0, "structure": "One N lies between the sites, with 1 C at 1.28 Å and 2 Ga at 1.90 to 2.05 Å. One O lies 0.41 Å from a 4-fold site of N, with 3 Ga at 1.86 to 1.94 Å. One C lies on a 4-fold site of N, with 1 N at 1.28 Å and 2 Ga at 1.93 to 1.98 Å. A 4-fold site of Ga is empty, 1.61 Å from the N, 2.35 Å from the O and 1.96 Å from the C.", "energy_eV": {"HSE06": 3362.414}, "of_which_Kumagai_Oba_correction_eV": 0.844}], "search": {"charges_tried": [-4, -3, -2, -1, 0, 1, 2, 3, 4], "r2SCAN_relaxations_in_the_small_cell": 561, "r2SCAN_relaxations_in_the_main_cell": 56, "HSE06_relaxations": 19}, "host_crystal": {"lattice": "relaxed in r²SCAN", "primitive_cell_Å": ["3.1830 0.0000 0.0000", "-1.5915 2.7566 0.0000", "0.0000 0.0000 5.1833"], "atoms_Å": ["Ga 0.0000 1.8377 0.0001", "Ga 1.5915 0.9189 2.5917", "N 0.0000 1.8377 1.9530", "N 1.5915 0.9189 4.5447"], "static_permittivity_in_r2SCAN_xx_yy_zz": [9.6, 9.6, 10.6], "supercells": {"small": {"atoms": 72, "nearest_image_Å": 9.9}, "main": {"atoms": 156, "nearest_image_Å": 12.6, "matrix": [[3, -1, 1], [-2, -3, 2], [1, -2, -2]], "k_point": [0.23, 0.27, 0.25]}, "large": {"atoms": 312, "nearest_image_Å": 16.4}}}, "run_times": ["search of many r²SCAN relaxations, four at a time, in the small cell, 13 runs (72 atoms): 689 to 1,783 s each on 16 vCPUs (AMD EPYC).", "r²SCAN relaxation, in the main cell, 62 runs: 47 to 309 s each on 8 vCPUs (AMD EPYC).", "HSE06 band edges, in the primitive cell (4 atoms): 11 s on 32 vCPUs (AMD EPYC).", "r²SCAN band edges, in the primitive cell, 2 runs (4 atoms): 6 to 9 s each on 32 vCPUs (AMD EPYC).", "HSE06 relaxation, in the main cell, 20 runs: 6 to 17 s each on one H100.", "r²SCAN relaxation, in the large cell: 58 s on 32 vCPUs (AMD EPYC).", "r²SCAN relaxation, in the large cell, 3 runs: 6 to 9 s each on one H100."]}